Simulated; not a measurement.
{"formula": "CrZnAl2", "space_group": "I-4m2", "property": "plasma frequency and Fermi velocity", "method": {"name": "r²SCAN", "program": "The DFT code and BoltzTraP2 26.3.1", "known_error": "In our tests on 28 metals, its plasma frequencies missed the measured ones by 13% in the median and were mostly too high, most of all in the magnets Fe and FeSn, at 1.7 and 2.6 times the measured."}, "notes": ["BoltzTraP2 interpolated the bands from 405 irreducible k-points. The sums over the Fermi surface are at 300 K, without spin–orbit coupling. The plasma frequency is Drude's, unscreened. All electrons are taken to have one mean free path λ, which isn't calculated. Correlations that make electrons heavier are left out.", "These are the figures of the magnetic order that is given, and can change much with that order.", "The remaining notes are on the crystal's structure and ground state.", "r²SCAN puts the magnetic metals Cr, Fe and Co too low in energy beside many of their compounds, so one that has been made can seem unstable, most of all where that element is among its competing phases.", "r²SCAN can give a metal moments that are too large, or that the real one lacks, and can choose the wrong order."], "structure": {"cell": {"a": 3.789, "c": 8.1}, "sites": [["Cr", "2a", 0, 0, 0], ["Zn", "2c", 0, 0.5, 0.25], ["Al", "2b", 0, 0, 0.5], ["Al", "2d", 0, 0.5, 0.75]], "relaxed_in": "r²SCAN", "starting_structure": "a calculated one from the Alexandria database"}, "values": {"plasma_frequency_eV": 4.77, "rms_fermi_velocity_1e5_m_per_s": 5.59, "resistivity_times_mean_free_path_1e-16_ohm_m2": 13.0, "lowest_plasma_frequency_eV": 3.12, "highest_plasma_frequency_eV": 5.41, "resistivity_times_mean_free_path_along_best_axis_1e-16_ohm_m2": 10.3, "resistivity_times_mean_free_path_along_worst_axis_1e-16_ohm_m2": 26.9}, "ground_state": {"method": "r²SCAN", "program": "dft", "energy_above_hull_meV_per_atom": 57, "magnetic_order": "antiferromagnetic"}, "notes_on_the_results": {"notes": ["The plasma frequency is 5.41 eV in the ab plane and 3.12 along c, with a root mean square of 4.77. On their own k-mesh, these sums have 0.40 states per eV and atom at the Fermi level.", "The resistivity times λ is 10.3 × 10⁻¹⁶ Ω m² in the ab plane and 26.9 along c, with a harmonic mean of 13.0."]}, "run_times": {"this_property": ["r²SCAN single point with band energies, 5 runs (8 atoms, 726 k-points, spin-polarised): from 11 s (bands at 72 k-points) to 16 s (bands at 320 k-points) on 16 vCPUs (AMD EPYC), summing to 70 s.", "BoltzTraP2, band interpolation and Boltzmann transport, 3 runs (8 atoms, 10 bands): from 9 s (72 irreducible k-points) to 12 s (175 irreducible k-points) on 4 vCPUs (Intel Xeon), summing to 30 s.", "Together these used 21 vCPU-minutes."]}}